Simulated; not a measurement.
{"formula": "SrScIn4O8", "space_group": "R3m", "property": "orbital make-up of the electronic states", "method": {"name": "r²SCAN, with Löwdin's projections of the states", "program": "our DFT code", "known_error": "In our tests on 61 crystals, our DFT code and VASP agreed within 0.05 eV on a centre and 1 point on a share nine times in ten, but another choice of orbitals often changes a share by 10 to 60% of itself, and typically moves a centre by 0.1 eV, or by 0.3 for an early metal's d and 0.7 for a metal's p."}, "notes": ["Our DFT code projects the states on free atoms' orbitals, made orthogonal by Löwdin's method, and our own script averages over energy, so counts and shares are approximate.", "A shell's centre is the mean energy of the middle 80% of its filled states, over all its element's atoms, and its marks are the means around their 10% and 90% points. Its count includes its share of the bonds, so a formally empty shell has one too.", "What a shell has below the lowest energy that is counted, as in the 2s bands of N, O and F, is left out, so its count can be short.", "Energies are from the Fermi level, and states are counted down to −12 eV, or −17 for In 5s. A shell may have gaps between its marks, so its centre is a mean and needn't be a level. Weight in a distant band can pull a mark far out, and the centre too.", "Densities of states are of both spins, and are converged to about 5%, except beside narrow peaks and in dips. Those at the Fermi level are averaged over about 0.1 eV, so beside a steep edge they take in its tail.", "The rest of the states lies in shells that aren't named, such as most elements' outer s, or in no orbital, as between the atoms. Most metals' empty p shells aren't projected on, so their neighbours' counts and shares take in part of that weight.", "The empty d shell of Sr is projected on for the shares, and not for the counts.", "The d shells of Sr and Sc are wide enough to take in part of the neighbours' states, so their weight in the filled states and at the Fermi level can be too high.", "These states are calculated without spin–orbit coupling, which would split In 5p."], "values": {"filled_shells": {"Sc 3d": {"electrons_per_atom": 1.1, "centre_eV": -5.48, "lower_mark_eV": -7.5, "upper_mark_eV": -4.1}, "In 5s": {"electrons_per_atom": 0.7, "centre_eV": -6.99, "lower_mark_eV": -8.1, "upper_mark_eV": -1.5}, "In 5p": {"electrons_per_atom": 0.7, "centre_eV": -5.75, "lower_mark_eV": -7.0, "upper_mark_eV": -4.1}, "O 2p": {"electrons_per_atom": 5.0, "centre_eV": -4.97, "lower_mark_eV": -7.2, "upper_mark_eV": -3.6}}, "states_at_the_fermi_level_per_eV_per_atom": 0.13, "mean_states_per_eV_per_atom_in_ranges_from_the_fermi_level": {"−1.5 to 0 eV": 0.046, "−0.3 to 0 eV": 0.1, "0 to 0.3 eV": 0.15, "0 to 1.5 eV": 0.11}, "shares_at_the_fermi_level_percent": {"In 5s": 37, "O 2p": 31, "In 5p": 12, "Sr 4d": 3, "Sc 3d": 2, "the rest": 15}, "states_at_the_fermi_level_per_eV_per_atom_of_its_element": {"Sr 4d": 0.053, "Sc 3d": 0.042, "In 5s": 0.16, "In 5p": 0.053, "O 2p": 0.068}}, "structure": {"cell": {"a": 6.628, "c": 16.028}, "sites": [["Sr", "3a", 0, 0, 0], ["Sc", "3a", 0, 0, 0.3729], ["In", "3a", 0, 0, 0.752], ["In", "9b", 0.1655, 0.8345, 0.2101], ["O", "3a", 0, 0, 0.1453], ["O", "3a", 0, 0, 0.6145], ["O", "9b", 0.1504, 0.8496, 0.4628], ["O", "9b", 0.1937, 0.8063, 0.9575]], "relaxed_in": "r²SCAN", "starting_structure": "a calculated one from the Alexandria database"}, "ground_state": {"method": "r²SCAN", "program": "our DFT code", "energy_above_hull_meV_per_atom": 116, "magnetic_order": "none"}, "notes_on_the_results": {"notes": ["Within 1.5 eV of the Fermi level the density of states, per eV and atom and averaged over about 0.1 eV, is highest (0.40) at +1.45 eV. Unaveraged, it is under 0.002, as in a gap or a very light band, from about +0.47 to +1.17 eV.", "The remaining notes are on the crystal's structure and ground state.", "The ground state's Fermi level lies about 2.0 eV above a gap of about 1.4 eV, with 1 electron between them for every 14 atoms, and about 0.5 eV below a gap of about 0.7 eV, with 1 hole between them for every 14 atoms."]}, "run_times": {"this_property": ["Our DFT code, r²SCAN single point with density of states, 2 runs (14 atoms, 7×7×7 k-mesh, 12×12×12 k-mesh for the density of states): 40 to 43 s each on 16 vCPUs (AMD EPYC).", "Of these, the runs added for the analysis of the shells (methods run: r²SCAN) used 11 vCPU-minutes.", "Of these, the runs added for the analysis of the Fermi level (methods run: r²SCAN) used 11 vCPU-minutes.", "A calculation may also rest on runs that weren't added for it."]}}